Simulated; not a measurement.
{"formula": "La2Ir2Al", "space_group": "Immm", "property": "orbital make-up of the electronic states", "method": {"name": "r²SCAN, with Löwdin's projections of the states", "program": "our DFT code", "known_error": "In our tests on 61 crystals, our DFT code and VASP agreed within 0.05 eV on a centre and 1 point on a share nine times in ten, but another choice of orbitals often changes a share by 10 to 60% of itself, and typically moves a centre by 0.1 eV, or by 0.3 for an early metal's d and 0.7 for a metal's p."}, "notes": ["Our DFT code projects the states on free atoms' orbitals, made orthogonal by Löwdin's method, and our own script averages over energy, so counts and shares are approximate.", "A shell's centre is the mean energy of the middle 80% of its filled states, over all its element's atoms, and its marks are the means around their 10% and 90% points. Its count includes its share of the bonds, so a formally empty shell has one too.", "Energies are from the Fermi level, and states are counted down to −12 eV, or −17 for La 5d and Al 3p. A shell may have gaps between its marks, so its centre is a mean and needn't be a level. Weight in a distant band can pull a mark far out, and the centre too.", "Densities of states are of both spins, and are converged to about 5%, except beside narrow peaks and in dips. Those at the Fermi level are averaged over about 0.1 eV, so beside a steep edge they take in its tail.", "The rest of the states lies in shells that aren't named, such as most elements' outer s, or in no orbital, as between the atoms. Most metals' empty p shells aren't projected on, so their neighbours' counts and shares take in part of that weight.", "The d shell of La is wide enough to take in part of the neighbours' states, so its weight in the filled states and at the Fermi level can be too high.", "The f shell of La is empty in the free atom, so its count is mixed in from other states, and its weight in the filled states and at the Fermi level depends much on the projection.", "These states are calculated without spin–orbit coupling, which would split Ir 5d."], "values": {"filled_shells": {"La 5d": {"electrons_per_atom": 2.1, "centre_eV": -2.63, "lower_mark_eV": -5.3, "upper_mark_eV": -0.4}, "La 4f": {"electrons_per_atom": 0.2, "centre_eV": -2.06, "lower_mark_eV": -3.8, "upper_mark_eV": -0.3}, "Ir 5d": {"electrons_per_atom": 8.1, "centre_eV": -2.63, "lower_mark_eV": -4.0, "upper_mark_eV": -1.3}, "Al 3p": {"electrons_per_atom": 2.0, "centre_eV": -3.04, "lower_mark_eV": -5.1, "upper_mark_eV": -0.4}}, "states_at_the_fermi_level_per_eV_per_atom": 0.61, "mean_states_per_eV_per_atom_in_ranges_from_the_fermi_level": {"−1.5 to 0 eV": 0.62, "−0.3 to 0 eV": 0.59, "0 to 0.3 eV": 0.7, "0 to 1.5 eV": 0.8}, "shares_at_the_fermi_level_percent": {"La 5d": 39, "Ir 5d": 24, "Al 3p": 18, "La 4f": 5, "the rest": 14}, "states_at_the_fermi_level_per_eV_per_atom_of_its_element": {"La 5d": 0.6, "La 4f": 0.081, "Ir 5d": 0.36, "Al 3p": 0.57}}, "structure": {"cell": {"a": 4.199, "b": 5.948, "c": 8.961}, "sites": [["La", "4i", 0, 0, 0.305], ["Ir", "4g", 0, 0.2495, 0], ["Al", "2b", 0, 0.5, 0.5]], "relaxed_in": "r²SCAN", "starting_structure": "a calculated one from the Alexandria database"}, "ground_state": {"method": "r²SCAN", "program": "our DFT code", "energy_above_hull_meV_per_atom": 33, "magnetic_order": "none"}, "notes_on_the_results": {"notes": ["Within 1.5 eV of the Fermi level the density of states, per eV and atom and averaged over about 0.1 eV, is highest (1.06) at +1.45 eV. Within 1.5 eV of the Fermi level it is lowest (0.45) at −0.90 eV.", "The remaining notes are on the crystal's structure and ground state.", "The crystal lies 33 meV per atom above another structure of this formula, one from Alexandria in space group C2/c."]}, "run_times": {"this_property": ["Our DFT code, r²SCAN single point with density of states (5 atoms, 10×10×10 k-mesh, 19×19×19 k-mesh for the density of states): 21 s on 16 vCPUs (AMD EPYC)."]}}